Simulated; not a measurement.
{"formula": "CrPd5Bi", "space_group": "P4/mmm", "property": "plasma frequency and Fermi velocity", "method": {"name": "r²SCAN", "program": "The DFT code and BoltzTraP2 26.3.1", "known_error": "In our tests on 28 metals, its plasma frequencies missed the measured ones by 13% in the median and were mostly too high, most of all in the magnets Fe and FeSn, at 1.7 and 2.6 times the measured."}, "notes": ["BoltzTraP2 interpolated the bands from 210 irreducible k-points. The sums over the Fermi surface are at 300 K, without spin–orbit coupling. The plasma frequency is Drude's, unscreened. All electrons are taken to have one mean free path λ, which isn't calculated. Correlations that make electrons heavier are left out.", "These are the figures of the magnetic order that is given, and can change much with that order.", "The remaining notes are on the crystal's structure and ground state.", "r²SCAN puts the magnetic metals Cr, Fe and Co too low in energy beside many of their compounds, so one that has been made can seem unstable, most of all where that element is among its competing phases.", "r²SCAN can give a metal moments that are too large, or that the real one lacks, and can choose the wrong order."], "values": {"plasma_frequency_eV": 3.43, "rms_fermi_velocity_1e5_m_per_s": 3.25, "resistivity_times_mean_free_path_1e-16_ohm_m2": 16.4, "lowest_plasma_frequency_eV": 3.33, "highest_plasma_frequency_eV": 3.62, "resistivity_times_mean_free_path_along_best_axis_1e-16_ohm_m2": 14.7, "resistivity_times_mean_free_path_along_worst_axis_1e-16_ohm_m2": 17.4}, "structure": {"cell": {"a": 3.945, "c": 7.752}, "sites": [["Cr", "1a", 0, 0, 0], ["Pd", "1c", 0.5, 0.5, 0], ["Pd", "4i", 0, 0.5, 0.2487], ["Bi", "1d", 0.5, 0.5, 0.5]], "relaxed_in": "r²SCAN", "starting_structure": "a calculated one from the Open Quantum Materials Database"}, "ground_state": {"method": "r²SCAN", "program": "dft", "energy_above_hull_meV_per_atom": 27, "magnetic_order": "antiferromagnetic"}, "notes_on_the_results": {"notes": ["The plasma frequency is 3.33 eV in the ab plane and 3.62 along c, with a root mean square of 3.43. On their own k-mesh, these sums have 0.74 states per eV and atom at the Fermi level.", "The resistivity times λ is 17.4 × 10⁻¹⁶ Ω m² in the ab plane and 14.7 along c, with a harmonic mean of 16.4."]}, "run_times": {"this_property": ["r²SCAN single point with band energies, 5 runs (14 atoms, 392 k-points, spin-polarised): from 24 s (bands at 38 k-points) to 87 s (bands at 320 k-points) on 16 vCPUs (AMD EPYC), summing to 4.4 min.", "BoltzTraP2, band interpolation and Boltzmann transport, 3 runs (14 atoms, 20 bands): from 4 s (38 irreducible k-points) to 7 s (210 irreducible k-points) on 4 vCPUs (Intel Xeon), summing to 17 s.", "Together these used 72 vCPU-minutes."]}}